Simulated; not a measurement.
{"conductor": "W (bcc)", "grain_boundary": "asymmetric 43.2° boundary (5 -8 4)/(-10 -2 1) (Σ35)", "series": ["Asymmetric high-angle grain boundaries in W (bcc)", "The asymmetric 43.2° boundary (5 -8 4)/(-10 -2 1) (Σ35) in cubic conductors"], "method_of_the_energies": "Plane-wave PAW DFT in our DFT code, at 0 K, without vibrations or spin–orbit coupling. The periodic cell has 190 atoms, and two boundaries about 15 Å apart, which an inversion makes alike. r²SCAN relaxed its atoms (to 0.015 eV/Å, on a coarser mesh, and without the program's test for saddles) and its third vector. The energies are single points on a mesh of 20 k-points in the whole zone, in a single layer along the normal, with a Gaussian smearing of 0.15 eV extrapolated to none, and with the search for lower electronic states on. Those in PBEsol and RPBE are on r²SCAN's structures, scaled evenly to each method's own bulk volume. The plane waves fade out smoothly around 450 eV in r²SCAN, 450 eV in PBEsol and 450 eV in RPBE. The boundary's energy is the excess over the perfect crystal, on the same k-points in the plane, so that much of their error cancels.", "method_of_the_resistance": "Landauer transmission at zero bias between two semi-infinite perfect crystals, from plane-wave PAW DFT in our DFT code, in r²SCAN, PBEsol, LAK (the meta-GGA of Lebeda, Aschebrock and Kümmel) and PBEsol+SOC (with spin–orbit coupling), all on one structure. The junction's potential comes from a slab of 289 atoms, with about 15 Å or more of each crystal, k-points that span 38 Å or more, a Gaussian smearing of 0.1 eV and no search for lower electronic states. Each crystal's potential comes from a bulk run of its own. The plane waves fade out smoothly around 330 eV in r²SCAN, 330 eV in PBEsol, 570 eV in LAK and 330 eV in PBEsol+SOC. The conductance per area, G, is averaged over the electrons' energies at 300 K, with the atoms at rest, and is summed over 58 inequivalent k-points in r²SCAN, on a fixed mesh of 14×8. With G₁ and G₂ the perfect crystals' ballistic conductances, the specific resistance is 1/G − (1/G₁ + 1/G₂)/2, a formula that takes the arriving electrons' directions to be randomised. 1 fΩ m² is 10⁻¹⁵ Ω m². The junction is one boundary of the periodic cell, cut midway to the next on each side, and not relaxed again. The program's second, refined self-consistent run was left out.", "structure_found_by": "Learned potentials only proposed the structures. 2 independent searches, and one more from their best, made 2,810 trials on the learned NEP89 and PET-MAD-XS, many with annealing, that varied the grains' slide and the boundary's number of atoms. The learned PET-MAD ranked the best. r²SCAN relaxed 5 candidates, and this is the lowest that ended soundly, as the relaxation's mesh ranked them. No larger repeat was tried, and the search kept the boundary to a layer about 10 Å thick.", "tests": "These tests began from our usual meshes, which have a single layer of k-points along the normal. We tested one randomly drawn high-angle boundary in each of nine conductors, in r²SCAN. Grains about 1.7 times as thick changed the energy by at most 3%. Outside MoSi2, they changed the resistance by 4% in Cu and by under 2% in the rest. In six, 18 Å of each crystal in place of 11, and a finer sum over k-points, each changed the resistance by under 1%. MoSi2's changed by 7% with a longer slab and by 2% with a finer sum. Searches twice as long, from other seeds, changed the energy by at most 1.9% for eight boundaries in elemental metals and eight in compounds, but two of their resistances by 5 and 9%. For one boundary each in CoAl, RhAl, IrAl, NiSi and NiSi2, 22 Å of each crystal in place of 15 changed the resistance by at most 0.4%, though a crystal's potential had strayed by up to 0.5 eV. On 15 ordered grain boundaries in 11 conductors, 25 Å of each crystal in the slab changed the resistance by at most 0.5%. As a second code, SIESTA with TBtrans repeated 21 of our smaller general boundaries and faults in PBEsol, on the same structures and by the same formula. Of those, 9 had guests, and all were drawn at random. Our DFT code's whole resistance differed from SIESTA's by a median 0.9%, and by at most 19%.", "lab_check": "This method missed its lab check. As a share of what measured polycrystals show for each boundary crossed, which is itself uncertain by up to twofold, the median resistance of three to five clean general boundaries was about 110% in Al, 30% in Cu and 30% in Ni. Against less certain measurements it was about 110% in Ag, 50% in Au and 90% in Mo. In Zn the search gave too few boundaries to compare. Earlier studies by this method missed too, as real boundaries in bulk metals resisted more than the calculated ones. These energies haven't been compared with measurements.", "geometry": {"chosen": "At random, from the boundaries with unlike planes on the two sides that fit a small periodic cell, are turned by over 15° and lie over 10° from a symmetric one, leaving out those near Σ3 to Σ11. It stands for a general boundary, but isn't a draw from a real film's.", "lower grain": {"plane": "(5 -8 4)", "along_x": "[0 -1 -2]"}, "upper grain": {"plane": "(-10 -2 1)", "along_x": "[0 -1 -2]"}, "disorientation_deg": 43.2, "that_smallest_equivalent_rotation's_axis_from_the_boundary's_normal_deg": 38, "sigma": 35, "largest_strain_of_either_grain_in_the_plane_percent": 0.0, "r²SCAN_lattice_constants_A": [3.169, 3.169, 3.169]}, "energy_J_m2": {"r²SCAN": 2.64, "PBEsol": 2.52, "RPBE": 2.34}, "second_code": {"about": "The energy in J/m², from r²SCAN single points without spin in both programs, on the same structures and the same coarser k-points. VASP's cutoff is 600 eV.", "our DFT code": 2.633, "VASP": 2.644, "difference_percent": 0.4}, "resistance": {"r²SCAN": {"specific_resistance_fOhm_m2": 1.49, "conductance_per_fOhm_m2": 0.3763, "perfect_crystal's_ballistic_conductance_per_fOhm_m2": {"lower grain": 0.834, "upper grain": 0.878}, "percent_of_channels_reflected": {"lower grain": 54.9, "upper grain": 57.2}, "percent_that_must_reflect_for_want_of_a_channel_at_the_same_wavevector_of_this_cell": {"lower grain": 5.0, "upper grain": 10.0}, "change_in_the_resistance_on_every_other_k_point_percent": -0.9}, "PBEsol": {"specific_resistance_fOhm_m2": 1.36, "conductance_per_fOhm_m2": 0.4121, "perfect_crystal's_ballistic_conductance_per_fOhm_m2": {"lower grain": 0.918, "upper grain": 0.96}, "percent_of_channels_reflected": {"lower grain": 55.1, "upper grain": 57.1}, "percent_that_must_reflect_for_want_of_a_channel_at_the_same_wavevector_of_this_cell": {"lower grain": 5.0, "upper grain": 10.0}, "change_in_the_resistance_on_every_other_k_point_percent": 0.3}, "LAK": {"specific_resistance_fOhm_m2": 1.79, "conductance_per_fOhm_m2": 0.3201, "perfect_crystal's_ballistic_conductance_per_fOhm_m2": {"lower grain": 0.727, "upper grain": 0.773}, "percent_of_channels_reflected": {"lower grain": 56.0, "upper grain": 58.6}, "percent_that_must_reflect_for_want_of_a_channel_at_the_same_wavevector_of_this_cell": {"lower grain": 4.0, "upper grain": 10.0}, "change_in_the_resistance_on_every_other_k_point_percent": 0.9}, "PBEsol+SOC": {"specific_resistance_fOhm_m2": 1.65, "conductance_per_fOhm_m2": 0.3446, "perfect_crystal's_ballistic_conductance_per_fOhm_m2": {"lower grain": 0.783, "upper grain": 0.813}, "percent_of_channels_reflected": {"lower grain": 56.0, "upper grain": 57.6}, "percent_that_must_reflect_for_want_of_a_channel_at_the_same_wavevector_of_this_cell": {"lower grain": 7.0, "upper grain": 11.0}, "change_in_the_resistance_on_every_other_k_point_percent": 1.0}}, "its_range_across_methods_as_percent_of_their_mean": 27.3, "resistivity_that_one_such_boundary_across_a_line_every_10_nm_would_add_uOhm_cm": {"r²SCAN": 14.9, "PBEsol": 13.6, "LAK": 17.9, "PBEsol+SOC": 16.5}, "resistance_over_that_of_a_wall_that_scatters_every_electron_at_random": {"r²SCAN": 1.3, "PBEsol": 1.3, "LAK": 1.3, "PBEsol+SOC": 1.3}, "copper_by_the_same_methods": {"of": "the same boundary", "specific_resistance_fOhm_m2": {"r²SCAN": 0.178, "PBEsol": 0.177, "LAK": 0.183}, "this_one's_over_that": {"r²SCAN": 8.4, "PBEsol": 7.7, "LAK": 9.8}}, "another_form_of_this_boundary": {"about": "In r²SCAN, the next form, as the relaxation's mesh ranked them.", "energy_J_m2": 2.68, "specific_resistance_fOhm_m2": 1.43}, "the_boundary": {"about": "In r²SCAN, against the perfect crystal with as many atoms. An atom is disturbed if its dozen or so nearest neighbours lie, as a root mean square, over 0.27 Å from their places on either side.", "repeat's_area_A2": 102.9, "excess_volume_A3_per_A2": 0.27, "disturbed_atoms_per_nm2": 33.0, "thickness_of_their_layer_A": 6.7, "change_in_pairs_within_3.83_A_per_nm2": {"W–W": -8.7}, "shortest_distances_A": {"W–W": {"here": 2.47, "in_the_bulk": 2.74}}, "roomiest_hole's_distance_to_its_atoms_A": {"here": 2.21, "in_the_bulk": 1.77}}, "structure": {"repeat_in_the_plane_A": [[7.0861, 0.0, 0.0], [0.0, 14.5221, 0.0]], "lower_crystal": {"fills_the_heights_below_A": 0.0, "vectors_A": [[7.0861, 0.0, 0.0], [0.0, 14.5221, 0.0], [-2.1258, 1.7288, 0.1546]], "atoms_A": [["W", 1.063, 13.658, -0.077]]}, "atoms_between_A": [["W", 6.024, 0.868, 0.097], ["W", 3.9, 2.602, 0.276], ["W", 1.781, 4.329, 0.425], ["W", 6.737, 6.053, 0.564], ["W", 4.605, 7.775, 0.691], ["W", 2.473, 9.499, 0.822], ["W", 0.351, 11.229, 0.954], ["W", 5.312, 12.967, 1.121], ["W", 3.185, 0.189, 1.314], ["W", 1.066, 1.922, 1.514], ["W", 6.032, 3.64, 1.677], ["W", 3.905, 5.354, 1.817], ["W", 1.776, 7.081, 1.944], ["W", 6.729, 8.805, 2.074], ["W", 4.591, 10.534, 2.193], ["W", 2.467, 12.275, 2.334], ["W", 0.352, 14.027, 2.515], ["W", 5.314, 1.245, 2.73], ["W", 3.195, 2.96, 2.929], ["W", 1.075, 4.668, 3.078], ["W", 6.035, 6.395, 3.19], ["W", 3.907, 8.11, 3.319], ["W", 1.75, 9.835, 3.457], ["W", 6.712, 11.566, 3.547], ["W", 4.589, 13.33, 3.695], ["W", 2.481, 0.57, 3.953], ["W", 0.375, 2.28, 4.19], ["W", 5.331, 3.971, 4.356], ["W", 3.224, 5.692, 4.442], ["W", 1.089, 7.432, 4.563], ["W", 6.01, 9.136, 4.705], ["W", 3.847, 10.856, 4.782], ["W", 1.751, 12.609, 4.869], ["W", 6.731, 14.387, 5.082], ["W", 4.605, 1.618, 5.387], ["W", 0.399, 5.036, 5.656], ["W", 2.502, 3.319, 5.702], ["W", 5.377, 6.733, 5.814], ["W", 3.178, 8.468, 5.955], ["W", 5.97, 11.899, 6.015], ["W", 0.974, 10.157, 6.149], ["W", 3.859, 13.621, 6.233], ["W", 1.789, 0.907, 6.656], ["W", 2.678, 6.139, 7.026], ["W", 6.774, 2.636, 7.028], ["W", 4.687, 4.324, 7.1], ["W", 0.36, 7.794, 7.226], ["W", 1.069, 12.942, 7.328], ["W", 3.107, 11.168, 7.353], ["W", 5.152, 9.464, 7.392], ["W", 5.824, 0.075, 7.576], ["W", 3.979, 1.85, 8.267], ["W", 0.69, 5.234, 8.31], ["W", 5.998, 12.025, 8.571], ["W", 5.153, 6.825, 8.604], ["W", 2.515, 8.43, 8.814], ["W", 3.3, 13.57, 8.829], ["W", 0.597, 0.349, 9.172], ["W", 1.763, 2.948, 9.22], ["W", 6.877, 9.589, 9.375], ["W", 5.868, 4.28, 9.663], ["W", 3.986, 10.99, 9.805], ["W", 3.118, 5.747, 9.915], ["W", 1.171, 12.33, 10.116], ["W", 0.337, 7.142, 10.293], ["W", 5.392, 13.833, 10.418], ["W", 4.642, 8.543, 10.62], ["W", 2.592, 0.666, 10.707], ["W", 6.714, 2.013, 10.897], ["W", 1.828, 9.928, 11.047], ["W", 3.85, 3.344, 11.059], ["W", 1.021, 4.739, 11.34], ["W", 6.095, 11.318, 11.454], ["W", 5.284, 6.113, 11.678], ["W", 3.249, 12.718, 11.784], ["W", 2.485, 7.495, 11.989], ["W", 0.419, 14.093, 12.076], ["W", 4.652, 0.971, 12.344], ["W", 6.755, 8.881, 12.392], ["W", 1.769, 2.364, 12.549], ["W", 3.936, 10.274, 12.768], ["W", 6.0, 3.719, 12.802], ["W", 3.172, 5.095, 13.073], ["W", 1.108, 11.657, 13.13], ["W", 0.345, 6.466, 13.389], ["W", 5.356, 13.048, 13.442], ["W", 4.607, 7.857, 13.722], ["W", 2.517, 14.435, 13.735], ["W", 6.761, 1.3, 13.997], ["W", 1.784, 9.241, 14.094], ["W", 3.9, 2.687, 14.252], ["W", 6.05, 10.628, 14.473], ["W", 1.052, 4.068, 14.499], ["W", 5.302, 5.447, 14.784], ["W", 3.223, 12.014, 14.822]], "upper_crystal": {"fills_the_heights_above_A": 14.96, "vectors_A": [[-7.0861, 0.0, 0.0], [0.0, -14.5221, 0.0], [2.1258, -6.5695, 0.1546]], "atoms_A": [["W", 3.203, 12.017, 14.728]]}}, "run_times": ["r²SCAN relaxation of the bulk, in our DFT code (1 atoms): 6 s on 16 vCPUs (AMD EPYC).", "search for the boundary's low forms, on the learned potentials NEP89, PET-MAD-XS and PET-MAD, 3 runs: 1,858 to 1,895 s each on 32 vCPUs (AMD EPYC).", "r²SCAN relaxation of a form of the boundary, in our DFT code, 5 runs (188 to 193 atoms): 14 to 18 s each on one H100.", "r²SCAN single points of the grains' perfect crystals, in our DFT code, 2 runs (1 atoms): 8 to 24 s each on one H100.", "r²SCAN single point of the bicrystal, in our DFT code, 2 runs (190 to 193 atoms): 72 to 84 s each on one H100.", "PBEsol relaxation of the bulk, in our DFT code (1 atoms): 9 s on one H200.", "PBEsol single point of the bicrystal, in our DFT code (190 atoms): 44 s on one H100.", "PBEsol single points of the grains' perfect crystals, in our DFT code (1 atoms): 11 s on one H100.", "RPBE relaxation of the bulk, in our DFT code (1 atoms): 7 s on one H200.", "RPBE single point of the bicrystal, in our DFT code (190 atoms): 48 s on one H100.", "RPBE single points of the grains' perfect crystals, in our DFT code (1 atoms): 12 s on one H100.", "r²SCAN transmission in our DFT code, 2 runs (289 to 291 atoms): 199 to 200 s each on one H100.", "PBEsol transmission in our DFT code (289 atoms): 190 s on one H100.", "LAK transmission in our DFT code (289 atoms): 321 s on one H100.", "PBEsol+SOC transmission in our DFT code (289 atoms): 1,395 s on one H100."]}